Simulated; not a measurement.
{"formula": "NiAsO2", "space_group": "R-3m", "property": "optical response and colour of a metal", "method": {"name": "r²SCAN+U (U = 2.4 eV on Ni)", "program": "dft", "known_error": "In our tests on 21 metals, its reflectance near 633 nm missed the measured one by 4 percentage points in the median, but by 19 to 28 in copper, TiN and AuAl₂, and in an earlier test by 38 in VN."}, "notes": ["The spectrum is that of independent particles, without local fields or spin–orbit coupling. The free electrons' damping isn't calculated, but taken as 0.1 eV. The transitions between bands are smeared by 0.1 eV, and their lifetimes, which would smooth peaks and dips, are left out.", "A reflectance is a flat surface's at normal incidence, and the colour is that of its mirror reflection in daylight. They and ε are means over polarisations. The film is free-standing and has that mean ε, and the sunlight is AM1.5G. The sphere is far smaller than the wavelength, and a value for a range is a mean over photon energy.", "These are the figures of the magnetic order that is given, and can change much with that order. The plasma energy and colour can be far off if the moments are false.", "The lowest plasmon is taken as the first energy at which ε₁ rises through zero with an ε₂ under 2, or under 5 if that zero is sharp. The strongest peak of energy loss can lie far higher. Over 8 eV ε₁ often grazes zero, so the plasmon can be many eV wide, and another zero could have counted. Its energy hasn't been tested against measurement.", "The remaining notes are on the crystal's structure and ground state.", "r²SCAN+U can choose the wrong magnetic order, or give one to a crystal that really has none."], "caution": "The crystal's structure or ground state is in some doubt; see the notes after the results.", "structure": {"cell": {"a": 2.986, "c": 17.77}, "sites": [["Ni", "3a", 0, 0, 0], ["As", "3b", 0, 0, 0.5], ["O", "6c", 0, 0, 0.3942]], "relaxed_in": "r²SCAN+U (U = 2.4 eV on Ni)", "starting_structure": "a calculated one from the Alexandria database"}, "values": {"unscreened_plasma_energy_of_free_electrons_eV": 5.12, "least_unscreened_plasma_energy_over_polarisations_eV": 3.68, "polarisation_of_plasmon_and_onset": "across c", "lowest_plasmon_eV": 19.27, "interband_onset_eV": null, "reflectance_percent": {"450 nm": 38, "550 nm": 48, "633 nm": 51, "650 nm": 51}, "permittivity_at_633_nm": {"ε1": -4.8, "ε2": 7.9}, "interband_ε2": {"0.5 eV": 16, "0.75 eV": 18, "1 eV": 14, "1.25 eV": 11, "1.5 eV": 10, "2 eV": 7.2, "3 eV": 4.1, "5 eV": 5.2}, "plasmonic_quality_−ε1/ε2_at_633_nm": 0.6, "colour_CIELAB": {"L*": 75, "a*": 0, "b*": 10, "C*": 10}, "sunlight_absorbed_by_an_opaque_piece_percent": 44, "daylight_through_a_10_nm_film_percent": 55, "width_of_hyperbolic_range_eV": 0.02, "absorption_of_a_small_sphere_in_water_um2_per_um3": {"400 to 700 nm": 33, "700 to 1350 nm": 10}, "mean_interband_ε2_from_800_to_2500_nm": 14}, "ground_state": {"method": "r²SCAN+U", "program": "dft", "energy_above_hull_meV_per_atom": 308, "magnetic_order": "ferromagnetic"}, "notes_on_the_results": {"notes": ["The free electrons' plasma energy is 5.12 eV (5.7 across c and 3.7 along c). The plasmon is given for light polarised across c, where the crystal conducts best. That polarisation's ε₁ first rises through zero at 3.80 eV, but with an ε₂ of 3.2 that is too damped to count as a plasmon. With such a loss a zero counts only if its width is under a fifth of its energy, and this one's width is 2.58 eV. The lowest zero that is sharp, or has little loss, is the plasmon at 19.27 eV.", "Up to 8 eV, the mean ε₂ of the transitions between bands has a local peak of 5.4 at 4.8 eV. For light polarised across c, the ε₂ of the transitions between bands is already over 1 at 0.3 eV, the lowest energy that is looked at, so no onset is given. A clear window, in which it stays under 1 just above the plasmon, is looked for only where the plasmon lies under 5 eV.", "At 633 nm, by axis, ε is −8.6 + 9.6i across c and 2.9 + 4.5i along c. Depending on the polarisation, it reflects 65% across c and 22% along c, a contrast of 43 points.", "Between 0.5 and 5 eV, a small sphere of it in water absorbs with its most prominent peak at 3.32 eV, where its cross-section for each volume is 53 μm² per μm³ and ε is −1.4 + 3.7i for the polarisation that absorbs most. The sphere's plasmon needs ε₁ near −3.5 and a small ε₂.", "From 1.54 eV to 3.80 eV, ε₁ is negative for one polarisation and positive for another. But to count as hyperbolic it has to be larger in size than ε₂ in both, and no such range is 0.05 eV wide. Within that stretch it comes nearest at 2.25 eV, where ε is −6.1 + 6.0i across c and 4.1 + 4.1i along c.", "The remaining notes are on the crystal's structure and ground state.", "The crystal comes out as a metal with its U, which suits insulators: a U favours moments, and an order of charges or orbitals that would open a gap can be missed."]}, "run_times": {"this_property": ["r²SCAN+U single point with independent-particle optics (4 atoms, 6,272 k-points, 46 bands, k·p interpolation between the k-points, spin-polarised): 37 s on 16 vCPUs (AMD EPYC)."]}}